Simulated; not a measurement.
{"formula": "MnO2", "space_group": "Fd-3m", "property": "Bader charges", "method": {"name": "r²SCAN+U (U = 1.7 eV on Mn), with Bader's analysis of the density", "program": "our DFT code", "known_error": "In our tests on over 100 crystals, our DFT code's and VASP's mean charges of an element differed by 0.01 e in the median, and by about 0.3 e at most, in perchlorates, where our DFT code's match a calculation with all the electrons."}, "notes": ["A Bader charge is not an oxidation state: in a salt it's usually smaller, and in an alloy it also counts how the atoms share the space.", "Our own script averages the atoms' charges, and gives any maximum of the density on a bond between two like atoms of a non-metal or metalloid to those atoms.", "The remaining notes are on the crystal's structure and ground state.", "In our tests on oxides, the gap in r²SCAN with a U missed measured ones by 0.5 eV on average, and was about as often too wide as too narrow.", "r²SCAN+U can choose the wrong magnetic order, or give one to a crystal that really has none."], "caution": "The crystal's structure or ground state is in some doubt; see the notes after the results.", "structure": {"origin_choice": 2, "cell": {"a": 8.07}, "sites": [["Mn", "16c", 0, 0, 0], ["O", "32e", 0.2356, 0.2356, 0.2356]], "relaxed_in": "r²SCAN+U (U = 1.7 eV on Mn)", "starting_structure": "a calculated one from the Materials Project"}, "values": {"mean_charges_e": {"Mn": 1.99, "O": -0.99}, "mean_basin_volumes_Å3": {"Mn": 6.8, "O": 13.0}}, "ground_state": {"method": "r²SCAN+U", "program": "our DFT code", "energy_above_hull_meV_per_atom": 67, "magnetic_order": "ferromagnetic"}, "notes_on_the_results": {"notes": ["The remaining notes are on the crystal's structure and ground state.", "The crystal lies 67 meV per atom above another structure of this formula, a measured one (COD 1514234) in space group P4_2/mnm.", "The gap depends on the magnetic order: on the k-points of the final runs in r²SCAN+U, an order with opposed spins at +4.6 meV per Mn has a gap about 0.4 eV wider than the given order's."]}, "run_times": {"this_property": ["Our DFT code, r²SCAN+U single point with Bader charges (12 atoms, 8×8×8 k-mesh, spin-polarised): 26 s on 4 vCPUs (AMD EPYC)."]}}